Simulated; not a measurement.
{"formula": "C20H14Cl2", "space_group": "P2_1/c", "property": "relaxed structure and formation energy", "method": {"name": "r²SCAN+rVV10", "program": "dft", "known_error": "On molecular and organic crystals with hydrogen in our tests, none with a Hubbard U, it put 14 formation energies 0.1 eV per atom below their measured enthalpies, and made volumes 5% too small, on average. Its competing phases and elements may have used any of our builds. Put on one zero, their energies agreed within 0.13 meV per atom in nine of ten, but about one magnetic run in fifty ended in another state."}, "notes": ["The hull is built from a list of measured and predicted phases of these elements, in the same method. Most of those were relaxed by a learned potential and then loosely by DFT, which in a few left the potential's cell as it was.", "The formation energy leaves out zero-point energy, which matters with so much hydrogen.", "The cohesive energy is relative to free atoms, and not to free molecules.", "An organic compound can lie far above the hull and still keep, since its bonds change only over high barriers.", "The groups are judged by their atoms' distances, and leave out bonds to metals.", "A label such as C1 counts that element's sites, in the structure's order.", "The formation energy is relative to graphite, H₂ molecules and Cl₂ molecules.", "Our list of phases has no other structure of this formula, so none was compared.", "In a crystal of molecules, the gap in r²SCAN+rVV10 was typically 35 to 45% narrower than by G₀W₀ in our tests."], "structure": {"cell": {"a": 8.94, "b": 12.547, "c": 6.49, "beta": 98.47}, "sites": [["C", "4e", 0.0117, 0.1616, 0.4806], ["C", "4e", 0.0329, 0.1086, 0.6744], ["C", "4e", 0.0731, 0.5035, 0.5576], ["C", "4e", 0.094, 0.5612, 0.7519], ["C", "4e", 0.1282, 0.6686, 0.1391], ["C", "4e", 0.1793, 0.1019, 0.7968], ["C", "4e", 0.1955, 0.0475, 0.981], ["C", "4e", 0.2374, 0.5712, 0.8743], ["C", "4e", 0.2516, 0.623, 0.0628], ["C", "4e", 0.3126, 0.1542, 0.724], ["H", "4e", 0.1078, 0.197, 0.4228], ["H", "4e", 0.1432, 0.7074, 0.2896], ["H", "4e", 0.293, 0.2395, 0.6954], ["H", "4e", 0.3079, 0.0424, 0.0694], ["H", "4e", 0.3377, 0.5381, 0.8239], ["H", "4e", 0.3365, 0.1199, 0.5772], ["H", "4e", 0.4138, 0.1457, 0.839], ["Cl", "4e", 0.4284, 0.632, 0.2153]], "relaxed_in": "r²SCAN+rVV10", "before_relaxation": {"source": "a measured one from the Crystallography Open Database", "space_group": "P2_1/c", "cell": {"a": 9, "b": 12.78, "c": 6.533, "beta": 98.78}, "sites": [["C", "4e", 0.0096, 0.1613, 0.4846], ["C", "4e", 0.0318, 0.1081, 0.6773], ["C", "4e", 0.0723, 0.5034, 0.5575], ["C", "4e", 0.0939, 0.5606, 0.7514], ["C", "4e", 0.1296, 0.6684, 0.1342], ["C", "4e", 0.1781, 0.1012, 0.8], ["C", "4e", 0.1948, 0.0474, 0.9823], ["C", "4e", 0.2371, 0.5703, 0.874], ["C", "4e", 0.2519, 0.6224, 0.0599], ["C", "4e", 0.3113, 0.1536, 0.7294], ["H", "4e", 0.0934, 0.1928, 0.4363], ["H", "4e", 0.1426, 0.7038, 0.2636], ["H", "4e", 0.2913, 0.2286, 0.7107], ["H", "4e", 0.2919, 0.0434, 0.0627], ["H", "4e", 0.323, 0.5408, 0.8278], ["H", "4e", 0.3287, 0.1229, 0.5976], ["H", "4e", 0.4006, 0.1432, 0.8338], ["Cl", "4e", 0.4286, 0.6315, 0.2115]]}}, "values": {"formation_energy_eV_per_atom": -0.049, "energy_above_hull_meV_per_atom": 128, "cohesive_energy_eV_per_atom": 5.31, "band_gap_eV": 2.54, "gap_is_direct": false, "least_direct_gap_eV": 2.61, "density_g_per_cm3": 1.5, "volume_Å3_per_atom": 10.0, "magnetic_order": "none", "covalent_groups_of_non_metals_per_formula_unit": {"C20H14Cl2": 1}, "dimensions_of_bonding": 0, "is_polar": false, "nearest_neighbours_Å": {"C–H": 1.08, "C–C": 1.37, "C–Cl": 1.74}, "neighbours": {"C1, C5, C7 and C8": "1 H at 1.08 Å and 2 C at 1.37 to 1.42 Å (C–C–C 118 to 123°)", "C2, C3, C4 and C6": "3 C at 1.37 to 1.50 Å", "C9": "2 C at 1.37 and 1.40 Å (122° apart) and 1 Cl at 1.74 Å", "C10": "3 H (2 at 1.09 and 1 at 1.10 Å) and 1 C at 1.50 Å", "H1, H2, H3, H4, H5, H6 and H7": "1 C at 1.08 to 1.10 Å", "Cl": "1 C at 1.74 Å"}, "lowest_mixture_of_other_formulas": [{"formula": "C", "share_of_atoms": 0.472}, {"formula": "CH4", "space_group": "I-43m", "share_of_atoms": 0.417, "formation_energy_eV_per_atom": -0.258, "structure_is_from": "the Materials Project"}, {"formula": "HCl", "space_group": "Cmc2_1", "share_of_atoms": 0.111, "formation_energy_eV_per_atom": -0.632, "structure_is_from": "the Materials Project"}], "energy_above_that_mixture_meV_per_atom": 128}, "measured": ["Measured at 100 K: a = 9.000 Å, b = 12.780 Å, c = 6.533 Å and β = 98.78° (Isobe et al., Organic letters, 2009; COD 1504141). The relaxed volume is 3.0% smaller. In the measured cell, the relaxed fractional coordinates put every atom but H within 0.04 Å of its measured place, and every H within 0.18 Å. A measured place of H is often rough, above all where it was found with X-rays, which hardly see H and put it too near the atom that it is bonded to."], "notes_on_the_results": {"notes": ["DFT reaches this structure both by itself and after a learned potential has taken the relaxation's first steps. No distortion of lower symmetry was looked for, except any that an order of spins or orbitals brings, so the crystal may be unstable against one.", "The strongest bonds, judged by their lengths, form separate C₂₀H₁₄Cl₂ groups, and the shortest contact between those is H–H at 2.51 Å. Between atoms other than H it is C–C at 3.30 Å.", "No moments survive from a start with parallel spins.", "The band gap is indirect, from the zone-boundary point k = (0.5, 0, 0) to a point near k = (0.52, 0, −0.25). At their nearest, the two edges' k-points lie 0.25 Å⁻¹ apart. The least direct gap lies at the zone-boundary point k = (0.5, 0, 0). Here k is in the reciprocal axes of the conventional cell."]}, "run_times": {"relaxation_and_ground_state": ["The learned potential PET-MAD, first guess at the structure, which DFT may not use (72 atoms): 38 s on 4 vCPUs (AMD EPYC).", "r²SCAN+rVV10 single point, 2 runs (72 atoms, 12 k-points, spin-polarised): 8 to 9 s each on 16 vCPUs (AMD EPYC).", "r²SCAN+rVV10 relaxation, 5 runs (72 atoms): from 11 s (12 k-points, 2 steps) to 34 s (60 k-points, 2 steps) on 16 vCPUs, summing to 91 s.", "r²SCAN+rVV10 single point with band energies, 3 runs (72 atoms, 12 k-points): from 9 s (bands at 17 k-points) to 23 s (bands at 65 k-points) on 16 vCPUs (AMD EPYC), summing to 44 s.", "Together these used 43 vCPU-minutes."]}}